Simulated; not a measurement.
{"material": "amorphous As₃₉S₆₁", "family": "infrared chalcogenide glasses", "design": {"base": "S", "second": "As", "second_percent": 39, "third": null, "third_percent": 0, "fourth": null, "fourth_percent": 0}, "nominal_atomic_percent": {"As": 39.0, "S": 61.0}, "method": "One cell of this glass, which learned potentials quenched from the melt and DFT then relaxed. One cell's values scatter about the glass's. The melts were cooled under a load, which was chosen to bring six trial glasses near their measured densities. So fast a quench leaves more disorder than a real glass has, and the composition may really crystallise or unmix. VASP then calculated the cells in r²SCAN+rVV10 at one k-point, without spin. A cell counts as relaxed if no force is over 0.15 eV/Å. A learned potential proposes how the ions follow a strain or a field, and directions in which it slides are pinned. That can leave one cell's modulus a fifth too high. The moduli are Voigt's averages, an upper bound. Neighbours are counted within 0.4 Å of the sum of their covalent radii but not across four-membered rings, and their means are over the atoms. The mean bond length averages each kind of bond's median. The formation energy is from the elements' crystals and molecules, whose runs had their own cutoff and k-meshes, with no correction. The electrons' responses are plain r²SCAN's. The spectrum is of independent electrons on a finer mesh, with the empty bands raised by HSE06's shift. Tauc's line is fitted where α is 100,000 to 400,000 per cm. The index is at 1550 nm, from that spectrum alone. The index leaves out the defects' absorption, below the Tauc gap or under 0.25 eV in r²SCAN. A nearly gapless cell's index can be a fifth from the others'.", "check_against_measurements": {"summary": "Against measurements on chalcogenide films and glasses, this method's mean error, and its root-mean-square error in a change, were: density 3% low and 4% (32 cases, and 1 with no value); Young's modulus 14% low and 20% (32 cases); index 7% high and 11% (18 cases); dielectric constant κ 4% high and 24% (8 cases, and 2 with no value); Tauc gap 22% low and 29% (27 cases). Over amorphous materials of all sorts, they were 1% high and 2% for 50 bond lengths, and 1% high and 13% for 53 coordination numbers. Between like materials the Tauc gap did no better than predicting no change. There were too few cases to judge dielectric constant κ. No formation energy or thermal conductivity was compared.", "properties": {"density": {"bar": "met", "least_change_taken_as_resolved": "10%"}, "Young's modulus": {"bar": "missed, with an error in a change of 20%, against a bar of 13% and 44% for predicting no change", "least_change_taken_as_resolved": "22%"}, "refractive index": {"bar": "missed, with an error in a change of 11%, against a bar of 3.5% and 22% for predicting no change", "least_change_taken_as_resolved": "13%"}, "mean bond length": {"bar": "missed, with an error in a change of 2.7% among films, against a bar of 2% and 22% for predicting no change", "least_change_taken_as_resolved": "4%"}, "mean coordination number": {"bar": "missed, with an error in a change of 13% (15% among films), against a bar of 10% and 69% for predicting no change", "least_change_taken_as_resolved": "17%"}}, "failed": {"Tauc gap, between like materials": "an error in a change of 29%, against a bar of 9% and 24% for predicting no change"}}, "atoms_in_the_cell": {"As": 40, "S": 62}, "density_g_per_cm3": 3.129, "youngs_modulus_gpa": 14.701, "mean_coordination": 2.373, "mean_bond_length_angstrom": 2.281, "formation_energy_ev_per_atom": -0.057, "bulk_modulus_gpa": 13.624, "shear_modulus_gpa": 5.568, "failures": [], "structure_from_the_learned_potential": {"cubic_cell_side_angstrom": 13.831, "positions_angstrom": {"As": [[13.407, 3.4, 4.815], [0.371, 13.439, 8.911], [2.982, 13.508, 11.284], [1.395, 10.489, 6.788], [1.715, 5.811, 5.654], [11.476, 9.612, 10.703], [2.624, 4.592, 13.787], [10.967, 3.995, 0.999], [8.139, 4.228, 12.619], [5.61, 12.478, 9.188], [13.504, 1.701, 13.056], [6.857, 10.478, 11.353], [4.546, 11.315, 4.554], [10.491, 7.046, 6.38], [1.577, 0.647, 0.639], [8.472, 0.703, 12.593], [13.063, 8.852, 3.143], [0.992, 0.743, 5.84], [6.168, 10.642, 1.793], [12.848, 11.119, 4.307], [7.835, 5.243, 2.289], [5.131, 8.048, 0.385], [8.015, 8.677, 5.491], [1.441, 6.137, 11.295], [4.293, 3.545, 6.688], [8.564, 0.094, 7.33], [4.869, 6.467, 8.629], [10.696, 13.297, 5.033], [13.582, 7.397, 8.075], [11.938, 4.647, 9.496], [10.195, 7.279, 1.44], [7.643, 0.234, 1.824], [13.53, 11.229, 0.622], [11.393, 1.875, 7.961], [12.84, 7.689, 12.954], [6.504, 2.504, 4.402], [7.654, 7.356, 11.921], [4.795, 4.026, 3.372], [11.561, 13.101, 11.25], [3.824, 8.396, 6.33]], "S": [[10.748, 7.927, 12.049], [8.364, 3.42, 3.549], [3.23, 0.853, 5.284], [10.236, 9.2, 5.747], [5.306, 9.432, 3.542], [9.424, 1.35, 8.967], [10.713, 11.21, 12.182], [7.701, 12.204, 10.092], [0.677, 2.848, 6.724], [4.294, 4.268, 8.82], [6.493, 11.728, 5.82], [13.253, 5.62, 12.129], [13.165, 10.092, 7.272], [2.277, 6.782, 13.472], [12.029, 0.018, 13.354], [10.477, 4.096, 12.608], [11.342, 7.322, 8.51], [1.649, 12.29, 0.143], [13.432, 6.619, 5.939], [3.262, 1.11, 13.053], [5.277, 6.622, 6.41], [6.768, 13.439, 13.652], [13.634, 9.041, 11.262], [7.97, 8.823, 10.21], [1.595, 1.068, 10.114], [4.555, 10.259, 0.253], [2.559, 7.621, 4.601], [4.944, 4.597, 0.006], [0.783, 9.517, 1.688], [8.308, 6.978, 6.97], [11.141, 9.252, 1.969], [0.246, 5.171, 8.918], [12.412, 2.399, 9.903], [4.98, 0.393, 10.511], [5.937, 5.926, 3.287], [9.293, 6.577, 3.408], [9.251, 11.916, 3.913], [7.241, 8.544, 0.947], [7.432, 2.414, 11.514], [3.954, 1.311, 7.145], [1.177, 4.695, 3.769], [12.048, 5.966, 1.483], [6.879, 10.091, 6.973], [4.862, 10.623, 10.275], [2.898, 7.637, 8.288], [9.337, 1.27, 5.54], [12.792, 12.39, 2.444], [4.917, 12.67, 2.879], [6.557, 3.488, 6.438], [5.385, 7.533, 11.971], [9.317, 12.481, 1.964], [1.179, 11.594, 4.763], [12.966, 2.902, 1.094], [2.296, 4.068, 11.611], [8.919, 1.773, 0.708], [0.079, 1.374, 3.873], [2.124, 12.141, 8.257], [7.916, 5.434, 10.69], [5.249, 3.085, 1.327], [11.039, 4.043, 7.454], [13.502, 12.095, 10.604], [10.225, 12.357, 7.024]]}}, "structure_relaxed_by_dft": {"cubic_cell_side_angstrom": 13.83, "positions_angstrom": {"As": [[13.35, 3.468, 4.674], [0.36, 13.406, 8.935], [2.972, 13.606, 11.313], [1.326, 10.492, 6.798], [1.718, 5.772, 5.573], [11.347, 9.547, 10.647], [2.708, 4.441, 13.783], [10.898, 4.085, 0.897], [8.1, 4.218, 12.637], [5.529, 12.427, 9.225], [13.39, 1.769, 13.044], [6.887, 10.508, 11.406], [4.525, 11.433, 4.608], [10.551, 6.99, 6.339], [1.556, 0.829, 0.627], [8.413, 0.703, 12.554], [13.149, 8.812, 2.972], [0.92, 0.795, 5.772], [6.207, 10.609, 1.887], [12.939, 11.044, 4.232], [7.908, 5.222, 2.398], [5.059, 8.094, 0.485], [8.022, 8.654, 5.586], [1.509, 6.135, 11.371], [4.332, 3.572, 6.724], [8.571, 13.792, 7.443], [4.79, 6.486, 8.738], [10.625, 13.014, 5.157], [13.626, 7.342, 8.021], [11.919, 4.711, 9.411], [10.166, 7.336, 1.414], [7.661, 0.347, 1.84], [13.61, 11.32, 0.576], [11.387, 1.893, 7.939], [12.8, 7.635, 12.795], [6.564, 2.45, 4.447], [7.543, 7.356, 11.979], [4.849, 4.022, 3.388], [11.629, 13.017, 11.244], [3.842, 8.373, 6.304]], "S": [[10.665, 7.85, 12.0], [8.441, 3.377, 3.657], [3.174, 0.941, 5.223], [10.237, 9.16, 5.707], [5.299, 9.507, 3.697], [9.417, 1.323, 8.979], [10.784, 11.155, 12.234], [7.671, 12.212, 10.073], [0.579, 2.887, 6.618], [4.355, 4.253, 8.872], [6.558, 11.779, 5.936], [13.269, 5.521, 12.067], [13.063, 10.18, 7.192], [2.231, 6.641, 13.549], [12.054, 13.799, 13.361], [10.45, 4.106, 12.508], [11.362, 7.3, 8.448], [1.742, 12.452, 0.244], [13.477, 6.716, 5.812], [3.282, 1.235, 13.063], [5.41, 6.713, 6.573], [6.767, 13.428, 13.698], [13.536, 8.92, 11.005], [7.919, 8.794, 10.252], [1.587, 1.098, 10.066], [4.555, 10.343, 0.387], [2.749, 7.487, 4.515], [5.012, 4.618, 0.042], [0.879, 9.549, 1.572], [8.363, 6.88, 6.946], [11.198, 9.29, 1.87], [0.249, 5.19, 8.798], [12.402, 2.449, 9.867], [4.988, 0.405, 10.522], [6.023, 5.907, 3.417], [9.36, 6.622, 3.431], [9.218, 11.769, 3.796], [7.185, 8.568, 1.064], [7.321, 2.435, 11.522], [3.825, 1.358, 7.114], [1.201, 4.695, 3.66], [12.032, 6.052, 1.291], [6.886, 10.155, 7.056], [4.83, 10.626, 10.432], [2.805, 7.595, 8.182], [9.335, 1.027, 5.579], [12.811, 12.377, 2.431], [4.925, 12.749, 2.949], [6.585, 3.373, 6.527], [5.272, 7.616, 12.069], [9.528, 12.83, 2.099], [1.248, 11.541, 4.718], [12.836, 2.897, 1.108], [2.377, 4.052, 11.576], [8.947, 1.795, 0.654], [13.739, 1.377, 3.834], [2.115, 12.139, 8.222], [7.758, 5.463, 10.749], [5.421, 3.113, 1.347], [10.97, 4.057, 7.4], [13.604, 12.049, 10.653], [10.189, 12.182, 7.213]]}}, "run_times": ["melt and quench on a learned NEP in LAMMPS, and an anneal on PET-MAD-S 1.6, 6 runs (98 to 102 atoms): 728 to 1,311 s each on 4 vCPUs (AMD EPYC, Intel Xeon).", "r²SCAN+rVV10 relaxation in VASP, 6 runs (98 to 102 atoms): 287 to 1,312 s each on 16 vCPUs (AMD EPYC, Intel Xeon).", "r²SCAN response to a field in VASP, 3 runs (98 to 102 atoms): 884 to 2,146 s each on 16 vCPUs (AMD EPYC, Intel Xeon).", "r²SCAN+rVV10 force constants in VASP, 3 runs (98 to 102 atoms): 436 to 635 s each on 16 vCPUs (AMD EPYC, Intel Xeon).", "r²SCAN+rVV10 elastic constants in VASP, 6 runs (98 to 102 atoms): 823 to 1,125 s each on 16 vCPUs (AMD EPYC).", "HSE06 levels in VASP, 4 runs (98 to 102 atoms): 123 to 200 s each on 16 vCPUs (AMD EPYC, Intel Xeon).", "r²SCAN optical spectrum in VASP, 4 runs (98 to 102 atoms): 434 to 855 s each on 16 vCPUs (AMD EPYC, Intel Xeon).", "r²SCAN response to a field in VASP, with no result: 6,294 s on 16 vCPUs (AMD EPYC)."]}